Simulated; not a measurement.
{"formula": "Rb3I2Br", "space_group": "Immm", "property": "relaxed structure and formation energy", "method": {"name": "r²SCAN+rVV10", "program": "dft", "known_error": "On compounds with a large volume per atom in our tests, it missed measured formation enthalpies by 0.06 eV per atom and volumes by 1.7% on average. Its competing phases and elements may have used any of our builds. Put on one zero, their energies agreed within 0.13 meV per atom in nine of ten, but about one magnetic run in fifty ended in another state."}, "notes": ["A learned potential took the relaxation's first steps, and DFT finished it. No distortion of lower symmetry was looked for, except any that an order of spins or orbitals brings, so the crystal may be unstable against one.", "The values with spin–orbit coupling rest on a further run, with no atom moved. All the others leave it out.", "The hull is built from a list of measured and predicted phases of these elements, in the same method. Most of those were relaxed by a learned potential and then loosely by DFT, which in a few left the potential's cell as it was.", "A label such as Rb1 counts that element's sites, in the structure's order.", "The formation energy is relative to bcc Rb, solid I₂ and solid Br₂.", "Our list of phases has no other structure of this formula, so none was compared.", "The relaxed crystal is itself among the listed phases, one from the Materials Project.", "The gap of a halide in r²SCAN+rVV10 is typically 25 to 35% too narrow, by our tests.", "With spin–orbit coupling a gap in r²SCAN+rVV10 is usually too narrow, so it needn't be nearer the real one than the gap without."], "structure": {"cell": {"a": 5.043, "b": 7.172, "c": 15.189}, "sites": [["Rb", "2a", 0, 0, 0], ["Rb", "4i", 0, 0, 0.3448], ["I", "4j", 0.5, 0, 0.1703], ["Br", "2d", 0.5, 0, 0.5]], "relaxed_in": "r²SCAN+rVV10", "before_relaxation": {"source": "a calculated one from the Materials Project", "space_group": "Immm", "cell": {"a": 5.11, "b": 7.272, "c": 15.393}, "sites": [["Rb", "2a", 0, 0, 0], ["Rb", "4i", 0, 0, 0.3452], ["I", "4j", 0.5, 0, 0.1692], ["Br", "2d", 0.5, 0, 0.5]]}}, "values": {"formation_energy_eV_per_atom": -1.794, "energy_above_hull_meV_per_atom": 8, "cohesive_energy_eV_per_atom": 2.94, "band_gap_eV": 4.39, "gap_is_direct": true, "least_direct_gap_eV": 4.39, "density_g_per_cm3": 3.57, "volume_Å3_per_atom": 45.78, "magnetic_order": "none", "formation_energy_with_spin_orbit_eV_per_atom": -1.784, "band_gap_with_spin_orbit_eV": 4.11, "least_direct_gap_with_spin_orbit_eV": 4.11, "dimensions_of_bonding": 3, "is_polar": false, "nearest_neighbours_Å": {"Rb–Br": 3.45, "Rb–I": 3.59}, "neighbours": {"Rb1": "2 Br at 3.59 Å and 4 I at 3.61 Å [RbBr₂I₄ octahedron]", "Rb2": "2 Br at 3.45 Å and 4 I (2 at 3.59 and 2 at 3.66 Å) [RbBr₂I₄ octahedron, angles 87 to 94°]", "I": "6 Rb (2 at 3.59, 2 at 3.61 and 2 at 3.66 Å)", "Br": "6 Rb (4 at 3.45 and 2 at 3.59 Å)"}, "lowest_mixture_of_other_formulas": [{"formula": "RbI", "space_group": "Fm-3m", "share_of_atoms": 0.667, "formation_energy_eV_per_atom": -1.71, "structure_is_from": "the Materials Project"}, {"formula": "RbBr", "space_group": "Pm-3m", "share_of_atoms": 0.333, "formation_energy_eV_per_atom": -1.985, "structure_is_from": "the Materials Project"}], "energy_above_that_mixture_meV_per_atom": 8}, "notes_on_the_results": {"notes": ["The RbBr in the mixture lies 3 meV per atom below its usual form, which is in space group Fm-3m (COD 9009737).", "No moments survive from a start with parallel spins.", "The band gap is direct, at Γ."]}, "run_times": {"relaxation_and_ground_state": ["r²SCAN+rVV10 single point, 2 runs (6 atoms): 7 s (24 k-points) and 16 s (48 k-points, spin-polarised) on 4 vCPUs (Intel Xeon Platinum 8259CL).", "r²SCAN+rVV10 relaxation (6 atoms, 48 k-points, 5 steps): 5 s on 16 vCPUs (AMD EPYC).", "r²SCAN+rVV10 relaxation (6 atoms, 144 k-points, 2 steps): 14 s on 4 vCPUs (Intel Xeon Platinum 8259CL).", "r²SCAN+rVV10 single point with band energies, 2 runs (6 atoms, 48 k-points): 6 s (bands at 4 k-points) and 7 s (bands at 42 k-points) on 4 vCPUs.", "r²SCAN+rVV10+SOC single point with band energies (6 atoms, 24 k-points, bands at 8 k-points): 13 s on 4 vCPUs (Intel Xeon Platinum 8488C).", "r²SCAN+rVV10+SOC single point with band energies (6 atoms, 24 k-points, with a search for the band edges over many further k-points): 6 s on 16 vCPUs (AMD EPYC).", "Together these used 7.1 vCPU-minutes."]}}